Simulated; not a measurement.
{"material": "amorphous Sn₆₅Zn₃₅ oxide", "nominal_atomic_percent": {"O": 62.26, "Sn": 24.53, "Zn": 13.21}, "how_its_cells_were_made": "The learned potential PET-MAD-S 1.6 cooled 6 melts of about 98 atoms (starting temperature 3200 to 4000 K) at 72 to 210 K/ps, with its pressure corrected to DFT's, to 45% of their starting temperature, and then to 300 K in a few ps. VASP, in r²SCAN+rVV10 without spin, then relaxed each glass's atoms and volume at 0 K. Springs kept the hot anions from pairing. So fast a quench leaves more disorder than a real glass has, and the composition may really crystallise or unmix.", "cell": "Number 5 of 6. One cell's values scatter about the glass's.", "atoms_in_the_cell": {"O": 61, "Sn": 24, "Zn": 13}, "structure": {"method": "A learned potential's quench, last relaxed in r²SCAN+rVV10 by our DFT code.", "cubic_cell_side_angstrom": 10.711, "positions_angstrom": {"O": [[6.56, 6.7, 1.18], [8.29, 9.57, 8.44], [4.79, 7.28, 3.25], [4.54, 5.26, 5.12], [10.37, 0.06, 9.44], [10.53, 4.58, 3.78], [8.02, 7.71, 10.15], [9.32, 5.09, 9.47], [4.31, 10.63, 1.73], [4.28, 7.94, 0.76], [7.73, 9.08, 5.75], [5.73, 4.25, 2.59], [2.03, 6.41, 8.63], [2.13, 6.57, 5.95], [4.59, 9.65, 4.14], [6.95, 10.08, 3.19], [5.37, 8.03, 8.97], [3.94, 5.25, 0.01], [10.1, 6.56, 6.12], [8.68, 4.83, 1.98], [6.61, 10.25, 10.65], [1.2, 8.96, 10.55], [10.27, 6.9, 0.7], [0.08, 9.18, 6.06], [0.29, 2.11, 5.41], [1.2, 2.61, 2.56], [2.8, 3.56, 5.6], [6.0, 10.33, 7.47], [1.17, 4.58, 0.39], [6.32, 1.59, 1.78], [4.45, 5.64, 7.78], [9.89, 0.46, 3.61], [1.76, 10.08, 2.48], [9.54, 9.5, 1.13], [7.22, 4.95, 5.08], [10.56, 8.46, 3.6], [8.34, 1.39, 6.61], [7.09, 4.24, 0.04], [3.93, 2.43, 0.78], [4.03, 1.31, 6.88], [5.55, 7.67, 6.01], [2.15, 7.48, 2.59], [8.96, 2.18, 9.02], [6.43, 3.71, 7.35], [7.98, 7.32, 3.8], [0.77, 4.21, 7.35], [8.26, 2.83, 3.79], [3.71, 0.17, 9.61], [9.1, 3.93, 6.62], [2.33, 9.37, 7.94], [3.67, 1.81, 3.53], [10.37, 7.61, 8.54], [2.32, 10.67, 5.2], [1.18, 1.36, 7.78], [9.08, 1.97, 1.5], [3.17, 3.42, 8.56], [6.16, 1.85, 9.3], [1.46, 1.68, 10.63], [3.17, 4.95, 2.87], [5.83, 2.26, 4.76], [7.41, 6.57, 7.56]], "Sn": [[0.7, 10.17, 4.32], [6.77, 8.48, 7.51], [10.2, 2.46, 3.46], [1.69, 10.7, 9.44], [2.69, 3.53, 10.46], [9.32, 8.07, 5.13], [7.49, 3.02, 5.67], [4.31, 3.62, 4.04], [2.28, 1.69, 6.09], [8.38, 5.93, 0.36], [7.52, 0.68, 8.33], [2.66, 4.93, 7.22], [0.53, 8.41, 1.68], [5.38, 0.7, 3.43], [6.17, 8.35, 0.05], [7.41, 3.26, 1.8], [5.14, 0.93, 0.13], [9.67, 8.94, 9.88], [6.3, 8.42, 4.27], [1.19, 7.86, 7.26], [4.77, 5.84, 1.71], [5.95, 5.66, 6.48], [10.21, 2.41, 7.34], [3.57, 8.9, 2.44]], "Zn": [[2.48, 1.31, 1.92], [8.51, 0.03, 2.19], [3.91, 6.71, 9.37], [9.21, 5.9, 7.74], [3.13, 6.48, 4.29], [0.51, 5.97, 9.88], [0.1, 4.79, 5.63], [7.65, 3.71, 9.02], [10.18, 1.68, 10.66], [1.26, 4.6, 2.35], [4.87, 2.64, 7.96], [4.1, 10.27, 7.73], [8.54, 5.42, 3.77]]}}, "density": {"method": "The volume that VASP's r²SCAN+rVV10 gave after the learned potential's quench.", "known_error": "It was 4% from the measured density (root mean square) in 45 oxide glasses and dense films.", "g_per_cm3": 6.32}, "thermal_conductivity": {"method": "Calculated by the harmonic theory of Allen and Feldman, in r²SCAN+rVV10 without spin, by our plane-wave PAW DFT code. That relaxed the cell's atoms again at its volume, to 0.003 eV/Å, and found its force constants by perturbation theory, at 500 eV and Γ. They were interpolated to 4×4×4 wavevectors, with the long-ranged forces of the Born charges. A mode's diffusivity sums its couplings to the others by the heat flux, and we gave that sum's delta function a Gaussian's standard deviation of 1.1 meV, which is four spacings of the lower half of the modes. The modes have Bose–Einstein statistics, and the structure is frozen at every temperature. Anharmonicity, the long free paths of sound waves, any electrons' heat and a film's interfaces are left out.", "known_error": "It usually reads low, and it failed its check on films. For about 55 bulk oxide glasses at room temperature, it gave a median 0.8 of the measured value, and 0.65 to 1.1 for eight in ten. About a quarter of those were measured as diffusivities, which we multiplied by our own heat capacities. For 19 oxide and nitride films the median was 0.8 too, but that range was 0.5 to 1.6, and it predicted the changes between one laboratory's films no better than assuming none. In–Zn and In–Ga–Zn oxides read 0.45 to 0.75, and no oxide of Hf or Zr could be checked. Other temperatures are nearly unchecked, and the cold values can be much lower still, as Si₃N₄'s was at 100 K.", "at_300_k_w_per_m_k": 0.781, "along_x_y_and_z_at_300_k_w_per_m_k": [0.817, 0.781, 0.746], "by_temperature_w_per_m_k": {"100 K": 0.43, "150 K": 0.57, "200 K": 0.667, "250 K": 0.734, "300 K": 0.781, "400 K": 0.839, "500 K": 0.87, "600 K": 0.889}}, "dielectric_response": {"method": "Perturbation theory in r²SCAN+rVV10 by our DFT code, on a shifted 2×2×2 mesh, with the ions' part from the harmonic modes at Γ. One soft mode can dominate that part in a cell.", "known_error": "These weren't themselves checked against measurements. In 356 oxide cells both constants were a median 2% above those of a method in VASP, whose static constant erred by about 25% against measured oxides. That one was 1.6 to 1.8 times too high for five of nine films with much La or Zr, and only 0.4 to 0.6 of the four highest measured constants, those of Nb₂O₅, SrTa₂O₆, LaLuO₃ and a bismuth borate.", "electronic_dielectric_constant": 4.23, "static_dielectric_constant": 14.5, "mean_born_charges_e": {"O": -2.05, "Sn": 4.0, "Zn": 2.25}}, "notes_on_the_results": {"remarks": ["1 of the 6 melts showed Bragg peaks at first, and ended amorphous only when cooled again, faster."]}, "run_times": ["r²SCAN+rVV10 relaxation, perturbation theory with a field and Allen–Feldman sums in our DFT code (98 atoms): 658 s on 16 vCPUs (AMD EPYC)."]}